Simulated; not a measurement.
{"formula": "C20H32Cl9In3P4", "space_group": "P1", "property": "spin–orbit splittings at the band edges", "method": {"name": "r²SCAN with spin–orbit coupling", "program": "dft", "known_error": "In our tests on 11 semiconductors with no atom heavier than tellurium, r²SCAN's split-off energies were typically 5% under the measured ones (in Carrier and Wei, arXiv:cond-mat/0403409), while its gaps are usually too narrow, and its spin splittings have had only one test against measurement (Sakano et al., arXiv:1205.3005)."}, "notes": ["The bands, and so the gap, were made self-consistent with spin–orbit coupling, with no atom moved.", "Coordinates of k are in the reciprocal axes of the conventional cell.", "The remaining notes are on the crystal's structure and ground state.", "The gap in r²SCAN+rVV10 is typically 20 to 30% too narrow, by our tests."], "structure": {"cell": {"a": 8.029, "b": 9.342, "c": 12.77, "alpha": 102.39, "beta": 93.37, "gamma": 93.09}, "sites": [["In", "1a", 0.0053, 0.0007, 0.003], ["In", "1a", 0.0903, 0.482, 0.5936], ["In", "1a", 0.6742, 0.3988, 0.4385], ["C", "1a", 0.1429, 0.5563, 0.8944], ["C", "1a", 0.1432, 0.0798, 0.4893], ["C", "1a", 0.1827, 0.6696, 0.1954], ["C", "1a", 0.2445, 0.7975, 0.2673], ["C", "1a", 0.2607, 0.54, 0.1924], ["C", "1a", 0.2935, 0.2166, 0.7036], ["C", "1a", 0.3234, 0.2236, 0.2418], ["C", "1a", 0.3582, 0.3481, 0.7741], ["C", "1a", 0.3729, 0.0871, 0.7035], ["C", "1a", 0.3844, 0.7954, 0.3358], ["C", "1a", 0.402, 0.536, 0.2608], ["C", "1a", 0.4318, 0.6636, 0.8003], ["C", "1a", 0.4649, 0.666, 0.3338], ["C", "1a", 0.5014, 0.3457, 0.8412], ["C", "1a", 0.5141, 0.0865, 0.7714], ["C", "1a", 0.5788, 0.2161, 0.8402], ["C", "1a", 0.5947, 0.3173, 0.1298], ["C", "1a", 0.6185, 0.8005, 0.5481], ["C", "1a", 0.8159, 0.7528, 0.3605], ["C", "1a", 0.9419, 0.1298, 0.6755], ["P", "1a", 0.1091, 0.2093, 0.6122], ["P", "1a", 0.2638, 0.5213, 0.7776], ["P", "1a", 0.4947, 0.3613, 0.2554], ["P", "1a", 0.6502, 0.6721, 0.4242], ["H", "1a", 0.0389, 0.0825, 0.4309], ["H", "1a", 0.0445, 0.469, 0.8867], ["H", "1a", 0.0734, 0.6713, 0.1416], ["H", "1a", 0.0864, 0.6606, 0.8977], ["H", "1a", 0.1497, 0.9685, 0.5022], ["H", "1a", 0.1829, 0.8984, 0.2692], ["H", "1a", 0.2226, 0.562, 0.9676], ["H", "1a", 0.2596, 0.1151, 0.4593], ["H", "1a", 0.2095, 0.4407, 0.1366], ["H", "1a", 0.2416, 0.2226, 0.1704], ["H", "1a", 0.2522, 0.2469, 0.3128], ["H", "1a", 0.3231, -0.0148, 0.6505], ["H", "1a", 0.3757, 0.1167, 0.2338], ["H", "1a", 0.3774, 0.766, 0.7935], ["H", "1a", 0.4326, 0.8963, 0.3908], ["H", "1a", 0.495, 0.6795, 0.8803], ["H", "1a", 0.5215, 0.635, 0.7396], ["H", "1a", 0.504, 0.7643, 0.5796], ["H", "1a", 0.5025, 0.3104, 0.0622], ["H", "1a", 0.5542, 0.4465, 0.8944], ["H", "1a", 0.5747, -0.0145, 0.7711], ["H", "1a", 0.6099, 0.9119, 0.5355], ["H", "1a", 0.6484, 0.2111, 0.1238], ["H", "1a", 0.6899, 0.2164, 0.8927], ["H", "1a", 0.6951, 0.3997, 0.1277], ["H", "1a", 0.725, 0.7985, 0.605], ["H", "1a", 0.7849, 0.8618, 0.3506], ["H", "1a", 0.8298, 0.6831, 0.2817], ["H", "1a", 0.8253, 0.1243, 0.6261], ["H", "1a", 0.929, 0.1993, 0.7545], ["H", "1a", 0.9328, 0.7593, 0.4098], ["H", "1a", 0.9715, 0.0202, 0.685], ["Cl", "1a", 0.0032, 0.2528, 0.992], ["Cl", "1a", 0.1088, 0.741, 0.5871], ["Cl", "1a", 0.2877, 0.9392, 0.0036], ["Cl", "1a", 0.3828, 0.4389, 0.5174], ["Cl", "1a", 0.6562, 0.1392, 0.4429], ["Cl", "1a", 0.7865, 0.4786, 0.642], ["Cl", "1a", 0.8468, 0.8507, 0.8531], ["Cl", "1a", 0.8867, 0.9811, 0.1656], ["Cl", "1a", 0.9774, 0.4028, 0.3901]], "relaxed_in": "r²SCAN+rVV10", "starting_structure": "a measured one from the Crystallography Open Database"}, "values": {"r²SCAN_gap_without_the_coupling_eV": 3.59, "r²SCAN_gap_with_the_coupling_eV": 3.59, "valence_top_at": "zone-boundary point k = (0.5, 0, 0)", "conduction_bottom_at": "zone-boundary point k = (0.5, −0.5, 0.5)", "valence_spin_splitting_meV": 0, "valence_spin_splitting_coefficient_α_eV_Å": "under 0.05", "conduction_spin_splitting_meV": 0, "conduction_spin_splitting_coefficient_α_eV_Å": "under 0.05"}, "ground_state": {"method": "r²SCAN+rVV10", "program": "dft", "energy_above_hull_meV_per_atom": 64, "magnetic_order": "none"}, "notes_on_the_results": {"notes": ["Without the coupling, neither edge is a threefold level that lies clear of the other bands, so no split-off energy is given.", "Spins at the valence edge: the band's two branches lie within 1 meV of each other. Near the zone-boundary point k = (0.5, 0, 0) they have no splitting that is linear in k, or one with a coefficient under 0.05 eV Å. The fit gives about 0.008, which is too small to be resolved here.", "Spins at the conduction edge: the band's two branches lie within 1 meV of each other. Near the zone-boundary point k = (0.5, −0.5, 0.5) they have no splitting that is linear in k, or one with a coefficient under 0.05 eV Å."]}, "run_times": {"this_property": ["r²SCAN single point, 2 runs (68 atoms): 18 s (12 k-points) and 51 s (48 k-points) on 16 vCPUs (AMD EPYC).", "r²SCAN single point with band energies, 3 runs (68 atoms, 12 k-points): from 33 s (bands at 15 k-points) to 2.1 min (bands at 83 k-points) on 16 vCPUs (AMD EPYC), summing to 4.5 min.", "r²SCAN+SOC single point with band energies (68 atoms, 12 k-points, with a search for the band edges over many further k-points): 7.5 min on 16 vCPUs (AMD EPYC).", "Together these used 3.5 vCPU-hours."]}}